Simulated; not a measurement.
{"formula": "C16H24CoN2O14S2", "space_group": "P-1", "property": "electric field gradients and quadrupole couplings", "method": {"name": "r²SCAN+rVV10", "program": "dft", "known_error": "In our tests on 74 crystals, none a known magnet or with a U, 83 quadrupole couplings lay typically 10% from the measured ones, but small ones can be far off, and in four salts with nearly degenerate d orbitals Fe's Mössbauer splittings were mostly 1.6 to 3 times too large."}, "notes": ["The gradients are for atoms at rest. Vzz is the tensor's principal value of largest size. A coupling is the size of eQVzz/h, for the isotope's tabulated quadrupole moment Q (Stone, IAEA, INDC(NDS)-0833, 2021). A site's number counts its element's sites in the structure's order.", "The gradients are those of the magnetic state, whose order, uneven filling of the orbitals or slight distortion can give a site a gradient or an asymmetry that the structure's symmetry forbids. Where it makes a site's atoms differ, the largest is given. An NQR line leaves out the hyperfine field of that order, which would split it.", "Our tests had no ²H, and no ¹⁴N in a molecule. Where water or a CH₃, NH₃ or NH₄ group turns, a measured coupling is an average, and can be far smaller.", "The remaining notes are on the crystal's structure and ground state.", "Without a U, the gap in r²SCAN+rVV10 of a compound with moments on an open d shell can be several times too narrow.", "r²SCAN+rVV10 can choose the wrong magnetic order, or give one to a crystal that really has none."], "caution": "Some of these results are doubtful; see the notes after them.", "structure": {"cell": {"a": 6.991, "b": 7.547, "c": 11.743, "alpha": 103.96, "beta": 101.6, "gamma": 104.46}, "sites": [["N", "2i", 0.1907, 0.7618, 0.3459], ["H", "2i", 0.0208, 0.8845, 0.1943], ["H", "2i", 0.0536, 0.3772, 0.2779], ["H", "2i", 0.1127, 0.677, 0.9667], ["H", "2i", 0.1193, 0.3789, 0.037], ["H", "2i", 0.1091, 0.1786, 0.4117], ["H", "2i", 0.1835, 0.065, 0.8293], ["H", "2i", 0.3933, 0.8881, 0.5788], ["H", "2i", 0.3904, -0.0062, 0.0943], ["H", "2i", 0.3922, 0.1209, 0.008], ["H", "2i", 0.3806, 0.474, 0.2118], ["H", "2i", 0.4018, 0.5221, 0.8445], ["H", "2i", 0.4549, 0.6935, 0.7131], ["Co", "1a", 0, 0, 0], ["C", "2i", 0.1385, 0.444, 0.3733], ["C", "2i", 0.1703, 0.3337, 0.4487], ["C", "2i", 0.2202, 0.6437, 0.4222], ["C", "2i", 0.2853, 0.4206, 0.5719], ["C", "2i", 0.3318, 0.7331, 0.5442], ["C", "2i", 0.3656, 0.622, 0.6189], ["C", "2i", 0.4441, 0.6694, 0.1096], ["C", "2i", 0.4848, 0.4325, 0.8017], ["O", "2i", 0.0101, 0.2822, 0.0511], ["O", "2i", 0.0405, 0.0238, 0.8321], ["O", "2i", 0.0994, 0.6833, 0.2353], ["O", "2i", 0.2567, 0.9377, 0.3911], ["O", "2i", 0.2931, 0.5698, 0.0194], ["O", "2i", 0.3265, 0.0854, 0.069], ["O", "2i", 0.4589, 0.1554, 0.8719], ["S", "2i", 0.3199, 0.2655, 0.6571]], "relaxed_in": "r²SCAN+rVV10", "starting_structure": "a measured one from the Crystallography Open Database"}, "values": {"sites": {"N": {"Vzz_1e21_V_per_m2": -2.53, "asymmetry": 0.32, "isotope": "14N", "quadrupole_coupling_size_MHz": 1.25, "highest_NQR_line_MHz": 1.04}, "H1": {"Vzz_1e21_V_per_m2": 3.56, "asymmetry": 0.12, "isotope": "2H", "quadrupole_coupling_size_MHz": 0.246, "highest_NQR_line_MHz": 0.192}, "H2": {"Vzz_1e21_V_per_m2": 2.78, "asymmetry": 0.03, "isotope": "2H", "quadrupole_coupling_size_MHz": 0.192, "highest_NQR_line_MHz": 0.146}, "H3": {"Vzz_1e21_V_per_m2": 3.32, "asymmetry": 0.14, "isotope": "2H", "quadrupole_coupling_size_MHz": 0.229, "highest_NQR_line_MHz": 0.18}, "H4": {"Vzz_1e21_V_per_m2": 3.14, "asymmetry": 0.14, "isotope": "2H", "quadrupole_coupling_size_MHz": 0.217, "highest_NQR_line_MHz": 0.171}, "H5": {"Vzz_1e21_V_per_m2": 2.82, "asymmetry": 0.07, "isotope": "2H", "quadrupole_coupling_size_MHz": 0.195, "highest_NQR_line_MHz": 0.15}, "H6": {"Vzz_1e21_V_per_m2": 3.45, "asymmetry": 0.13, "isotope": "2H", "quadrupole_coupling_size_MHz": 0.238, "highest_NQR_line_MHz": 0.186}, "H7": {"Vzz_1e21_V_per_m2": 2.84, "asymmetry": 0.05, "isotope": "2H", "quadrupole_coupling_size_MHz": 0.196, "highest_NQR_line_MHz": 0.149}, "H8": {"Vzz_1e21_V_per_m2": 3.35, "asymmetry": 0.12, "isotope": "2H", "quadrupole_coupling_size_MHz": 0.232, "highest_NQR_line_MHz": 0.181}, "H9": {"Vzz_1e21_V_per_m2": 3.47, "asymmetry": 0.13, "isotope": "2H", "quadrupole_coupling_size_MHz": 0.24, "highest_NQR_line_MHz": 0.188}, "H10": {"Vzz_1e21_V_per_m2": 2.69, "asymmetry": 0.06, "isotope": "2H", "quadrupole_coupling_size_MHz": 0.186, "highest_NQR_line_MHz": 0.142}, "H11": {"Vzz_1e21_V_per_m2": 2.64, "asymmetry": 0.04, "isotope": "2H", "quadrupole_coupling_size_MHz": 0.182, "highest_NQR_line_MHz": 0.139}, "H12": {"Vzz_1e21_V_per_m2": 2.84, "asymmetry": 0.09, "isotope": "2H", "quadrupole_coupling_size_MHz": 0.196, "highest_NQR_line_MHz": 0.151}, "Co": {"Vzz_1e21_V_per_m2": 10.1, "asymmetry": 0.8, "Vzz_axis": "at 55° to its shortest bond (to O)", "isotope": "59Co", "quadrupole_coupling_size_MHz": 103, "highest_NQR_line_MHz": 20.6}, "C1": {"Vzz_1e21_V_per_m2": 3.38, "asymmetry": 0.29}, "C2": {"Vzz_1e21_V_per_m2": 2.63, "asymmetry": 0.36}, "C3": {"Vzz_1e21_V_per_m2": -2.8, "asymmetry": 0.94}, "C4": {"Vzz_1e21_V_per_m2": -2.82, "asymmetry": 0.75}, "C5": {"Vzz_1e21_V_per_m2": 3.53, "asymmetry": 0.26}, "C6": {"Vzz_1e21_V_per_m2": 2.35, "asymmetry": 0.37}, "C7": {"Vzz_1e21_V_per_m2": 3.98, "asymmetry": 0.26}, "C8": {"Vzz_1e21_V_per_m2": 2.56, "asymmetry": 0.29}, "O1": {"Vzz_1e21_V_per_m2": -13.5, "asymmetry": 0.64, "isotope": "17O", "quadrupole_coupling_size_MHz": 8.35, "highest_NQR_line_MHz": 2.34}, "O2": {"Vzz_1e21_V_per_m2": -13.3, "asymmetry": 0.72, "isotope": "17O", "quadrupole_coupling_size_MHz": 8.25, "highest_NQR_line_MHz": 2.28}, "O3": {"Vzz_1e21_V_per_m2": -20.3, "asymmetry": 0.91, "isotope": "17O", "quadrupole_coupling_size_MHz": 12.6, "highest_NQR_line_MHz": 3.38}, "O4": {"Vzz_1e21_V_per_m2": -21.9, "asymmetry": 0.72, "isotope": "17O", "quadrupole_coupling_size_MHz": 13.5, "highest_NQR_line_MHz": 3.75}, "O5": {"Vzz_1e21_V_per_m2": -11.8, "asymmetry": 0.61, "isotope": "17O", "quadrupole_coupling_size_MHz": 7.33, "highest_NQR_line_MHz": 2.07}, "O6": {"Vzz_1e21_V_per_m2": -13.2, "asymmetry": 0.74, "isotope": "17O", "quadrupole_coupling_size_MHz": 8.17, "highest_NQR_line_MHz": 2.25}, "O7": {"Vzz_1e21_V_per_m2": -12.3, "asymmetry": 0.63, "isotope": "17O", "quadrupole_coupling_size_MHz": 7.59, "highest_NQR_line_MHz": 2.13}, "S": {"Vzz_1e21_V_per_m2": -21.5, "asymmetry": 0.84, "isotope": "33S", "quadrupole_coupling_size_MHz": 36.0, "highest_NQR_line_MHz": 20.0}}}, "ground_state": {"method": "r²SCAN+rVV10", "program": "dft", "energy_above_hull_meV_per_atom": 266, "magnetic_order": "ferromagnetic", "kind_of_order_is_decided_in_this_method": false}, "notes_on_the_results": {"notes": ["By Löwdin's projections, Co's d orbitals hold 7.26 electrons, and dxy + dx²−y² − (dxz + dyz)/2 − dz² is +0.38, with z along the axis of Vzz. These counts move charge from anions to cations, so they compare only between sites with like neighbours, and to about 0.03 electron. A positive imbalance makes Vzz more positive, but uneven p orbitals, which aren't counted, often outweigh it.", "Where the asymmetry is near 1, Vzz's sign and axis say little.", "The remaining notes are on the crystal's structure and ground state.", "Its volume ends 6% smaller than in the measured structure from which it began. The calculation leaves out thermal and zero-point expansion.", "The magnetic order is undecided, since the lowest states are too close to rank with confidence."]}, "run_times": {"this_property": ["r²SCAN+rVV10 single point with electric field gradients (59 atoms, 96 k-points, spin-polarised): 2.8 min on 16 vCPUs (AMD EPYC).", "r²SCAN+rVV10 single point (59 atoms, 96 k-points, spin-polarised): 2.8 min on 16 vCPUs (AMD EPYC).", "Together these used 91 vCPU-minutes."]}}